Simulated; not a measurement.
{"material": "Ti₄P₃ on AlN(0001)", "family": "contacts to nitride semiconductors", "design": {"semiconductor": "AlN", "face": "(0001)", "contact": "Ti4P3"}, "name": "Ti₄P₃ on AlN(0001)", "semiconductor": "AlN", "semiconductor_face": "(0001)", "contact": "Ti4P3", "contact_structure": "relaxed from COD 1539452", "contact_space_group": "I-43d", "spin": "none, so any magnetic order is left out", "terminating_element": null, "segregated_element": null, "method": "Periodic cells of alternating semiconductor and contact, each with two interfaces and its own orientation of the contact, which takes the strain. The learned potential PET-MAD chose each cell's endings and arrangement. Our DFT code then relaxed all but the semiconductor's middle in r²SCAN (PAW, 480 eV). A barrier joins r²SCAN's Fermi level to the bulk's HSE06 band edges through the electrostatic potential in that middle, with spin–orbit coupling in the valence edge. It is the named face's, and the interface energy is the mean of that face's and the opposite one's. The interface energy is against the bulk semiconductor and the strained contact, whose strain energy is the learned potential's, at the chemical potentials given, which are in the middle of any range that is left free, and against the pure element for any added atoms. That with no reservoir has each cell at the potentials that favour it least, of those that the two crystals allow. A relaxation has settled once its forces are under 0.12 eV/Å and the next step promises under 0.03 eV, or once they are under 0.35 eV/Å and two steps have gained under 0.03 eV.", "check_against_measurements": {"summary": "This method failed its comparison with measurements on such contacts. Against published electron barriers of 13 contacts on GaN and AlN, it was 1.16 eV off (root mean square), though studies of n-type and p-type layers differ by more than that among themselves. Within one study, the difference between two contacts was 1.00 eV off, which is worse than the 0.42 eV of predicting none. AlGaN₂, BN, most compounds and interface energies are unchecked. That comparison came before the search was made to favour stoichiometric faces, and a rerun of most of its cases was still worse than predicting none. The calculated gaps of GaN and AlN are 3.15 and 5.61 eV, against a measured 3.43 (Liu et al., MRS Proceedings) and 6.02 (Physical Review B 82, 075208, 2010). So these values are this method's, and aren't known to be a real contact's.", "properties": {}}, "notes": ["with one cell, the barrier is that of the arrangement found, and another search could give a different one", "on this polar face the barrier is rough, as the potential's slope in the semiconductor's middle is followed in a straight line to the face", "every interface is clean and at 0 K; the search lets the outer 3 to 4 Å of each crystal mix, which for a reactive metal can take up most or all of the contact, as that may be only 11 Å thick", "the search is short and can miss the lowest arrangement, and the barriers have no image lowering or band bending", "the k-mesh is shifted to leave out the zone's centre, so states at a band's very edge aren't sampled; a negative barrier means that the Fermi level lies in the band, and its size is rough", "VASP supplied the band edges' small steps from the k-mesh to the true extrema, and the spin–orbit shift", "in choosing the cells, any more or less N than a stoichiometric face has was priced at whichever end of the semiconductor's range of chemical potentials favours it least", "the search could add or remove outer atoms, so the element that meets the contact needn't be the one that usually ends this face"], "electron_barrier_eV": 2.48, "hole_barrier_eV": 3.13, "hse06_band_gap_eV": 5.61, "interface_energy_J_per_m2": 2.27, "interface_energy_with_no_reservoir_J_per_m2": 2.41, "values_are": "means over the cells", "cells_without_a_result": 0, "barrier_standard_error_eV": 0.27, "barrier_standard_error_is": "from the 0.27 eV by which such a contact's cells usually scatter", "chemical_potentials_against_the_elements_eV": {"Al": -1.63, "N": -1.63, "Ti": -1.1, "P": -1.47}, "cells": [{"contact_face": "(211)", "contact_strains_percent": [2.6, -3.2], "area_angstrom2": 66.8, "formula": "Al72N72P24Ti31", "electron_barrier_eV": 2.48, "hole_barrier_eV": 3.13, "interface_energy_J_per_m2": 2.27, "rough_electron_barrier_at_the_opposite_face_eV": 2.14, "k_mesh": [4, 4, 1], "largest_force_eV_per_angstrom": 0.071, "relaxation_settled": true, "thickest_mixed_layer_angstrom": 0.0, "contact_atoms": 55, "contact_atoms_over_3.6_angstrom_from_the_semiconductors": 37, "structure_from_the_learned_potential": {"lattice_angstrom": [[6.212, 0.0, 0.0], [0.0, 10.759, 0.0], [0.336, -3.167, 35.302]], "species": ["Ti", "Ti", "P", "P", "Ti", "Ti", "P", "P", "P", "P", "Ti", "Ti", "Ti", "Ti", "Ti", "N", "N", "N", "N", "N", "N", "N", "N", "Al", "Al", "Al", "Al", "Al", "Al", "Al", "Al", "N", "N", "N", "N", "N", "N", "N", "N", "Al", "Al", "Al", "Al", "Al", "Al", "Al", "Al", "N", "N", "N", "N", "N", "N", "N", "N", "Al", "Al", "Al", "Al", "Al", "Al", "Al", "Al", "N", "N", "N", "N", "N", "N", "N", "N", "Al", "Al", "Al", "Al", "Al", "Al", "Al", "Al", "N", "N", "N", "N", "N", "N", "N", "N", "Al", "Al", "Al", "Al", "Al", "Al", "Al", "Al", "N", "N", "N", "N", "N", "N", "N", "N", "Al", "Al", "Al", "Al", "Al", "Al", "Al", "Al", "N", "N", "N", "N", "N", "N", "N", "N", "Al", "Al", "Al", "Al", "Al", "Al", "Al", "Al", "N", "N", "N", "N", "N", "N", "N", "N", "Al", "Al", "Al", "Al", "Al", "Al", "Al", "Al", "N", "N", "N", "N", "N", "N", "N", "N", "Al", "Al", "Al", "Al", "Al", "Al", "Al", "Al", "P", "P", "P", "P", "Ti", "Ti", "P", "P", "Ti", "Ti", "Ti", "Ti", "Ti", "Ti", "P", "P", "Ti", "Ti", "P", "P", "P", "P", "Ti", "Ti", "Ti", "Ti", "Ti", "Ti", "P", "P", "Ti", "Ti", "P", "P", "P", "P", "Ti", "Ti", "Ti", "Ti"], "cartesian_positions_angstrom": [[6.072, 5.972, -14.569], [2.973, 6.104, -14.543], [1.222, 3.946, -14.053], [4.293, 8.107, -13.997], [0.038, 9.554, -13.578], [3.176, 2.412, -13.512], [2.328, 10.669, -13.52], [5.416, 1.169, -13.2], [4.276, 4.614, -13.122], [1.125, 7.39, -13.027], [2.027, 5.351, -12.097], [6.026, 3.279, -12.053], [5.042, 6.649, -12.021], [2.811, 8.811, -11.951], [1.185, 0.797, -11.665], [0.01, 5.401, -10.444], [1.446, 2.616, -10.42], [4.661, 8.014, -10.389], [3.028, 10.714, -10.357], [4.704, 2.74, -10.306], [3.032, 5.373, -10.264], [0.06, 0.015, -10.203], [1.688, 8.129, -10.18], [3.144, 1.798, -9.798], [4.665, 9.867, -9.771], [4.617, 4.5, -9.707], [0.113, 7.223, -9.686], [1.498, 4.413, -9.64], [3.131, 7.139, -9.593], [6.121, 1.798, -9.549], [1.57, 9.845, -9.518], [3.099, 1.803, -7.869], [4.656, 9.856, -7.849], [0.021, 7.174, -7.814], [4.656, 4.499, -7.815], [1.533, 4.46, -7.791], [3.13, 7.158, -7.738], [6.196, 1.794, -7.719], [1.552, 9.867, -7.683], [3.124, 0.014, -7.182], [4.677, 8.076, -7.175], [6.199, 5.382, -7.173], [4.633, 2.707, -7.176], [3.103, 5.366, -7.164], [1.558, 2.67, -7.158], [6.191, 10.747, -7.146], [1.571, 8.06, -7.141], [-0.01, -0.003, -5.27], [3.117, 0.008, -5.291], [1.557, 2.685, -5.282], [6.209, 5.379, -5.291], [4.648, 2.695, -5.292], [3.102, 5.37, -5.284], [1.555, 8.061, -5.268], [4.668, 8.072, -5.289], [4.657, 9.862, -4.664], [1.556, 9.864, -4.679], [6.205, 1.794, -4.676], [4.656, 4.483, -4.67], [3.107, 1.792, -4.665], [1.55, 4.48, -4.67], [6.213, 7.172, -4.666], [3.112, 7.169, -4.674], [4.659, 9.863, -2.781], [1.553, 9.863, -2.781], [6.212, 1.793, -2.781], [4.659, 4.483, -2.781], [3.106, 1.793, -2.781], [1.553, 4.483, -2.781], [6.212, 7.173, -2.781], [3.106, 7.173, -2.781], [0.0, 0.0, -2.193], [3.106, 0.0, -2.193], [1.553, 2.69, -2.193], [6.212, 5.38, -2.193], [4.659, 2.69, -2.193], [3.106, 5.38, -2.193], [1.553, 8.069, -2.193], [4.659, 8.069, -2.193], [0.0, 0.0, -0.294], [3.106, 0.0, -0.294], [1.553, 2.69, -0.294], [6.212, 5.38, -0.294], [4.659, 2.69, -0.294], [3.106, 5.38, -0.294], [1.553, 8.069, -0.294], [4.659, 8.069, -0.294], [4.659, 9.863, 0.294], [1.553, 9.863, 0.294], [6.212, 1.793, 0.294], [4.659, 4.483, 0.294], [3.106, 1.793, 0.294], [1.553, 4.483, 0.294], [6.212, 7.173, 0.294], [3.106, 7.173, 0.294], [4.659, 9.863, 2.193], [1.553, 9.863, 2.193], [6.212, 1.793, 2.193], [4.659, 4.483, 2.193], [3.106, 1.793, 2.193], [1.553, 4.483, 2.193], [6.212, 7.173, 2.193], [3.106, 7.173, 2.193], [0.0, 0.0, 2.781], [3.106, 0.0, 2.781], [1.553, 2.69, 2.781], [6.212, 5.38, 2.781], [4.659, 2.69, 2.781], [3.106, 5.38, 2.781], [1.553, 8.069, 2.781], [4.659, 8.069, 2.781], [-0.006, -0.002, 4.699], [3.109, -0.002, 4.694], [1.549, 2.691, 4.687], [6.214, 5.384, 4.693], [4.655, 2.687, 4.687], [3.109, 5.383, 4.69], [1.556, 8.068, 4.697], [4.66, 8.073, 4.7], [4.655, 9.861, 5.28], [1.553, 9.865, 5.253], [6.209, 1.795, 5.255], [4.661, 4.479, 5.246], [3.099, 1.793, 5.254], [1.557, 4.484, 5.251], [6.212, 7.177, 5.264], [3.11, 7.174, 5.264], [1.554, 9.871, 7.162], [4.668, 4.471, 7.156], [1.566, 4.492, 7.167], [6.206, 1.801, 7.174], [3.086, 1.796, 7.167], [0.006, 7.179, 7.193], [3.115, 7.172, 7.195], [4.651, 9.858, 7.234], [0.004, 5.371, 7.706], [0.014, 0.013, 7.726], [3.129, 5.368, 7.717], [1.563, 8.09, 7.725], [4.639, 2.68, 7.718], [1.543, 2.706, 7.731], [3.082, 0.019, 7.748], [4.664, 8.05, 7.771], [0.002, 5.353, 9.62], [0.023, 0.026, 9.653], [3.173, 5.348, 9.648], [1.579, 8.123, 9.647], [4.61, 2.652, 9.635], [1.518, 2.743, 9.662], [3.064, 0.038, 9.691], [4.674, 8.023, 9.765], [4.651, 9.881, 10.144], [0.08, 7.123, 10.228], [4.72, 4.414, 10.22], [6.179, 1.838, 10.214], [1.572, 4.535, 10.236], [3.071, 7.127, 10.265], [1.544, 9.888, 10.282], [3.043, 1.835, 10.288], [1.507, 6.316, 12.12], [4.686, 10.226, 12.388], [5.66, 3.465, 12.594], [2.686, 2.264, 12.701], [3.383, 4.806, 12.876], [0.295, 0.94, 12.975], [1.559, 9.62, 12.993], [4.622, 6.855, 13.196], [0.282, 5.48, 14.068], [3.383, 0.269, 14.137], [2.435, 7.618, 14.14], [5.555, 8.828, 14.178], [4.366, 2.933, 14.663], [1.26, 2.866, 14.678], [2.586, 4.856, 15.086], [5.7, 0.937, 15.158], [1.326, 10.193, 15.78], [4.439, 6.294, 15.776], [0.591, 7.536, 15.765], [3.665, 8.991, 15.751], [5.729, 4.221, 16.216], [2.597, 1.552, 16.236], [4.435, 0.156, 17.096], [1.346, 5.608, 17.07], [3.418, 3.639, 17.301], [0.306, 2.141, 17.316], [5.432, 8.276, 17.659], [2.323, 8.256, 17.668], [3.67, 6.259, 18.097], [0.551, 10.263, 18.099], [5.478, 4.806, 18.894], [2.372, 0.948, 18.872], [4.66, 2.206, 18.872], [1.564, 3.548, 18.873], [3.648, 9.588, 19.246], [0.551, 6.923, 19.22], [2.395, 5.534, 20.064], [5.478, 0.215, 20.067], [1.351, 9.032, 20.314], [4.539, 7.533, 20.256]]}, "structure_relaxed_in_r2scan": {"lattice_angstrom": [[6.212, 0.0, 0.0], [0.0, 10.759, 0.0], [0.296, -3.142, 35.327]], "species": ["Ti", "Ti", "P", "P", "Ti", "Ti", "P", "P", "P", "P", "Ti", "Ti", "Ti", "Ti", "Ti", "N", "N", "N", "N", "N", "N", "N", "N", "Al", "Al", "Al", "Al", "Al", "Al", "Al", "Al", "N", "N", "N", "N", "N", "N", "N", "N", "Al", "Al", "Al", "Al", "Al", "Al", "Al", "Al", "N", "N", "N", "N", "N", "N", "N", "N", "Al", "Al", "Al", "Al", "Al", "Al", "Al", "Al", "N", "N", "N", "N", "N", "N", "N", "N", "Al", "Al", "Al", "Al", "Al", "Al", "Al", "Al", "N", "N", "N", "N", "N", "N", "N", "N", "Al", "Al", "Al", "Al", "Al", "Al", "Al", "Al", "N", "N", "N", "N", "N", "N", "N", "N", "Al", "Al", "Al", "Al", "Al", "Al", "Al", "Al", "N", "N", "N", "N", "N", "N", "N", "N", "Al", "Al", "Al", "Al", "Al", "Al", "Al", "Al", "N", "N", "N", "N", "N", "N", "N", "N", "Al", "Al", "Al", "Al", "Al", "Al", "Al", "Al", "N", "N", "N", "N", "N", "N", "N", "N", "Al", "Al", "Al", "Al", "Al", "Al", "Al", "Al", "P", "P", "P", "P", "Ti", "Ti", "P", "P", "Ti", "Ti", "Ti", "Ti", "Ti", "Ti", "P", "P", "Ti", "Ti", "P", "P", "P", "P", "Ti", "Ti", "Ti", "Ti", "Ti", "Ti", "P", "P", "Ti", "Ti", "P", "P", "P", "P", "Ti", "Ti", "Ti", "Ti"], "cartesian_positions_angstrom": [[6.101, 6.034, -14.568], [3.0, 6.091, -14.551], [1.256, 3.979, -14.077], [4.335, 8.121, -14.007], [0.103, 9.561, -13.603], [3.237, 2.485, -13.513], [2.393, 10.678, -13.54], [5.447, 1.137, -13.196], [4.338, 4.632, -13.073], [1.156, 7.404, -13.012], [2.096, 5.374, -12.088], [6.107, 3.224, -12.095], [5.079, 6.664, -12.018], [2.813, 8.814, -11.956], [1.186, 0.736, -11.683], [0.008, 5.426, -10.376], [1.444, 2.629, -10.375], [4.658, 8.019, -10.354], [3.032, 10.721, -10.322], [4.71, 2.734, -10.277], [3.03, 5.371, -10.216], [0.057, 0.015, -10.14], [1.685, 8.127, -10.14], [3.138, 1.807, -9.799], [4.665, 9.87, -9.768], [4.628, 4.499, -9.722], [0.112, 7.232, -9.67], [1.489, 4.423, -9.633], [3.134, 7.141, -9.59], [6.131, 1.795, -9.553], [1.568, 9.847, -9.517], [3.098, 1.803, -7.839], [4.652, 9.854, -7.815], [0.02, 7.178, -7.776], [4.658, 4.5, -7.795], [1.53, 4.462, -7.761], [3.133, 7.158, -7.712], [6.198, 1.797, -7.697], [1.558, 9.868, -7.66], [3.125, 0.017, -7.184], [4.676, 8.079, -7.171], [6.197, 5.384, -7.174], [4.635, 2.71, -7.188], [3.104, 5.365, -7.174], [1.557, 2.672, -7.163], [6.192, 10.75, -7.16], [1.575, 8.064, -7.148], [-0.009, -0.001, -5.263], [3.118, 0.011, -5.277], [1.557, 2.686, -5.27], [6.209, 5.381, -5.276], [4.648, 2.697, -5.283], [3.102, 5.371, -5.274], [1.557, 8.063, -5.257], [4.668, 8.074, -5.272], [4.658, 9.864, -4.673], [1.556, 9.866, -4.69], [6.205, 1.794, -4.688], [4.656, 4.483, -4.68], [3.108, 1.795, -4.674], [1.55, 4.48, -4.68], [6.215, 7.173, -4.675], [3.113, 7.169, -4.683], [4.659, 9.863, -2.781], [1.553, 9.863, -2.781], [6.212, 1.793, -2.781], [4.659, 4.483, -2.781], [3.106, 1.793, -2.781], [1.553, 4.483, -2.781], [6.212, 7.173, -2.781], [3.106, 7.173, -2.781], [0.0, 0.0, -2.193], [3.106, 0.0, -2.193], [1.553, 2.69, -2.193], [6.212, 5.38, -2.193], [4.659, 2.69, -2.193], [3.106, 5.38, -2.193], [1.553, 8.069, -2.193], [4.659, 8.069, -2.193], [0.0, 0.0, -0.294], [3.106, 0.0, -0.294], [1.553, 2.69, -0.294], [6.212, 5.38, -0.294], [4.659, 2.69, -0.294], [3.106, 5.38, -0.294], [1.553, 8.069, -0.294], [4.659, 8.069, -0.294], [4.659, 9.863, 0.294], [1.553, 9.863, 0.294], [6.212, 1.793, 0.294], [4.659, 4.483, 0.294], [3.106, 1.793, 0.294], [1.553, 4.483, 0.294], [6.212, 7.173, 0.294], [3.106, 7.173, 0.294], [4.659, 9.863, 2.193], [1.553, 9.863, 2.193], [6.212, 1.793, 2.193], [4.659, 4.483, 2.193], [3.106, 1.793, 2.193], [1.553, 4.483, 2.193], [6.212, 7.173, 2.193], [3.106, 7.173, 2.193], [0.0, 0.0, 2.781], [3.106, 0.0, 2.781], [1.553, 2.69, 2.781], [6.212, 5.38, 2.781], [4.659, 2.69, 2.781], [3.106, 5.38, 2.781], [1.553, 8.069, 2.781], [4.659, 8.069, 2.781], [-0.006, -0.002, 4.686], [3.109, 0.001, 4.68], [1.55, 2.691, 4.674], [6.213, 5.384, 4.678], [4.655, 2.688, 4.673], [3.108, 5.383, 4.68], [1.553, 8.067, 4.681], [4.661, 8.071, 4.685], [4.653, 9.859, 5.289], [1.555, 9.863, 5.26], [6.209, 1.797, 5.268], [4.662, 4.478, 5.262], [3.101, 1.795, 5.271], [1.554, 4.483, 5.266], [6.212, 7.174, 5.28], [3.109, 7.175, 5.276], [1.557, 9.866, 7.144], [4.668, 4.468, 7.151], [1.558, 4.485, 7.159], [6.206, 1.801, 7.161], [3.09, 1.798, 7.168], [0.004, 7.175, 7.189], [3.11, 7.175, 7.18], [4.647, 9.855, 7.208], [0.001, 5.366, 7.752], [0.014, 0.008, 7.736], [3.122, 5.367, 7.735], [1.56, 8.09, 7.762], [4.646, 2.68, 7.765], [1.541, 2.702, 7.774], [3.081, 0.017, 7.773], [4.662, 8.05, 7.8], [-0.001, 5.347, 9.644], [0.02, 0.008, 9.61], [3.156, 5.354, 9.618], [1.571, 8.117, 9.663], [4.625, 2.657, 9.665], [1.521, 2.733, 9.679], [3.068, 0.037, 9.685], [4.67, 8.025, 9.755], [4.657, 9.879, 10.151], [0.074, 7.114, 10.281], [4.693, 4.432, 10.282], [6.183, 1.804, 10.287], [1.586, 4.529, 10.29], [3.074, 7.113, 10.29], [1.535, 9.895, 10.307], [3.054, 1.834, 10.326], [1.544, 6.304, 12.134], [4.782, 10.39, 12.356], [5.707, 3.557, 12.673], [2.698, 2.366, 12.727], [3.467, 4.893, 12.925], [0.37, 1.09, 13.005], [1.61, 9.733, 12.893], [4.68, 6.959, 13.112], [0.306, 5.552, 14.092], [3.398, 0.332, 14.121], [2.457, 7.774, 14.059], [5.581, 8.923, 14.17], [4.415, 2.936, 14.701], [1.31, 2.972, 14.738], [2.656, 4.904, 15.125], [5.757, 0.974, 15.175], [1.388, 10.248, 15.843], [4.486, 6.389, 15.777], [0.621, 7.608, 15.743], [3.678, 9.032, 15.745], [5.743, 4.293, 16.236], [2.613, 1.599, 16.273], [4.453, 0.176, 17.07], [1.353, 5.695, 17.083], [3.431, 3.686, 17.311], [0.327, 2.227, 17.328], [5.436, 8.307, 17.669], [2.327, 8.326, 17.715], [3.685, 6.318, 18.088], [0.556, 10.311, 18.109], [5.491, 4.896, 18.938], [2.387, 0.976, 18.89], [4.672, 2.272, 18.884], [1.578, 3.62, 18.899], [3.66, 9.664, 19.263], [0.583, 6.991, 19.229], [2.432, 5.596, 20.072], [5.506, 0.305, 20.043], [1.348, 9.061, 20.36], [4.536, 7.626, 20.24]]}}], "notes_on_the_results": {"notes": ["the search could add or remove atoms at the chemical potentials given, as if from a reservoir, and the interface energy includes what that gained; had the two crystals been their only source, with pure elements left over, the same cells would give 2.41 J/m², or less if those elements reacted in turn"]}, "run_times": ["structure search with the learned potential PET-MAD (199 atoms): 694 s on 16 vCPUs (Intel Xeon).", "r²SCAN relaxation in our DFT code (199 atoms): 202 s on 16 vCPUs (AMD EPYC).", "r²SCAN single point in our DFT code (199 atoms): 615 s on 16 vCPUs (AMD EPYC)."]}